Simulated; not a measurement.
{"formula": "LaAg2Sn2", "space_group": "C2/m", "property": "electric field gradients and quadrupole couplings", "method": {"name": "r²SCAN", "program": "dft", "known_error": "In our tests on 74 crystals, 83 quadrupole couplings of various elements lay typically 10% from the measured ones, and within 25% four times in five, though small ones can be far off."}, "notes": ["The gradients are for atoms at rest. Vzz is the tensor's principal value of largest size. A coupling is the size of eQVzz/h, for the isotope's tabulated quadrupole moment Q (Stone, IAEA, INDC(NDS)-0833, 2021). A site's number counts its element's sites in the structure's order.", "Spin–orbit coupling is left out, which can move the gradients at and beside Sn. In our tests it moved some heavy elements' by next to nothing, and Bi's in Bi₂Se₃ by over half."], "caution": "Some of these results are doubtful; see the notes after them.", "values": {"sites": {"La": {"Vzz_1e21_V_per_m2": 1.35, "asymmetry": 0.12, "Vzz_axis": "at 73° to its shortest bond (to Sn)", "isotope": "139La", "quadrupole_coupling_size_MHz": 6.71, "highest_NQR_line_MHz": 1.44}, "Ag1": {"Vzz_1e21_V_per_m2": 4.17, "asymmetry": 0.81}, "Ag2": {"Vzz_1e21_V_per_m2": 4.93, "asymmetry": 0.02}, "Sn1": {"Vzz_1e21_V_per_m2": -18.9, "asymmetry": 0.75}, "Sn2": {"Vzz_1e21_V_per_m2": 6.63, "asymmetry": 0.25}}}, "structure": {"cell": {"a": 11.775, "b": 4.706, "c": 9.645, "beta": 113.03}, "sites": [["La", "4i", 0.1909, 0, 0.1843], ["Ag", "4i", 0.0712, 0, 0.7626], ["Ag", "4i", 0.438, 0, 0.6082], ["Sn", "4i", 0.1693, 0, 0.5411], ["Sn", "4i", 0.4222, 0, 0.078]], "relaxed_in": "r²SCAN", "starting_structure": "a calculated one from the Alexandria database"}, "ground_state": {"method": "r²SCAN", "program": "dft", "energy_above_hull_meV_per_atom": 32, "magnetic_order": "none"}, "notes_on_the_results": {"notes": ["At Ag1, Ag2, Sn1 and Sn2, a coarser mesh of k-points may change the gradient by up to a quarter, or by 0.04 × 10²¹ V/m² where it is small.", "Where the asymmetry is near 1, Vzz's sign and axis say little.", "The remaining notes are on the crystal's structure and ground state.", "Another structure of this formula, one built by analogy with a form of LaAg₂Ge₂, in space group I4/mmm, lies 32 meV per atom below the crystal."]}, "run_times": {"this_property": ["r²SCAN single point with electric field gradients, 2 runs (10 atoms): 26 s (810 k-points) and 71 s (1,728 k-points) on 16 vCPUs (Intel Xeon)."]}}